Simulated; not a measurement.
{"formula": "AgCu2AsS4", "space_group": "I-42m", "property": "point defect", "of": {"defect": "As vacancy"}, "method": {"name": "r²SCAN supercell at one k-point, searched from several starting structures in PBEsol, corrected for its size, and set against HSE06's band edges", "program": "VASP 6.6.1, with our DFT code for the band edges and the permittivity, and pydefect 0.10.1 for the correction", "known_error": "This sort of defect wasn't checked systematically, but donors' levels deeper than 0.1 eV were 0.4 eV from measured ones on average, and anion vacancies' 0.6 eV; formation energies were 0.5 eV off for Schottky and Frenkel pairs, nearly all in halides, and a like calculation of neutral oxygen vacancies was 0.8 eV off."}, "notes": ["Charges from +1 to −5 were calculated, in a supercell of 48 atoms whose images lie 10.1 Å apart. There, at one mean-value k-point, away from Γ, VASP relaxed 39 defect structures with PBEsol, and then, with r²SCAN, the best at each charge that the defect held. A relaxation stops, often at its first step in the second functional, once it is predicted to gain under 4 meV more in the first or 8 meV in the second, and that gain is counted. One that runs out of steps may have up to 50 meV left. The size correction (after Kumagai and Oba) uses a static permittivity of 12.1 to 13.4 by axis, from our DFT code's perturbation theory with r²SCAN. That functional gives this crystal a direct gap of only 0.41 eV, so the permittivity is a rough one, from a coarse k-mesh that avoids the points of high symmetry.", "At a charge of −3 or above, the vacancy's holes can bond the anions around it in many ways. So further starting structures brought those anions together, or moved one towards the empty site. The most promising new structures, if any, were also relaxed in r²SCAN, and count where it finds them clearly lower. A still lower one isn't ruled out.", "The remaining notes are on the crystal's structure and ground state.", "r²SCAN puts Cu's and Ag's filled d levels too high, so such a compound's gap is typically 0.6 to 1.1 eV too narrow, and can close."], "caution": "Some of these results are doubtful; see the notes after them.", "values": {"stable_charges": null, "transition_levels": null, "formation_energy_with_fermi_level_at_valence_band_top_eV": null, "formation_energy_with_fermi_level_in_mid_gap_eV": null}, "structure": {"cell": {"a": 5.53, "c": 10.172}, "sites": [["Ag", "2a", 0, 0, 0], ["Cu", "4d", 0, 0.5, 0.25], ["As", "2b", 0, 0, 0.5], ["S", "8i", 0.2265, 0.2265, 0.3661]], "relaxed_in": "r²SCAN", "starting_structure": "a calculated one from the Alexandria database"}, "ground_state": {"method": "r²SCAN", "program": "our DFT code", "energy_above_hull_meV_per_atom": 21, "magnetic_order": "none"}, "notes_on_the_results": {"notes": ["The band edges are HSE06's, by our DFT code, 1.2 eV apart. Aligned by the mean electrostatic potential, HSE06's valence-band top lies 0.59 eV below r²SCAN's, and its conduction-band bottom 0.19 eV above r²SCAN's, whose gap is 0.42 eV with the supercell's settings. Unless it is said below, a deep level stays put while those edges move, so its depth changes by that edge's shift.", "The defect's levels aren't settled, since at a charge of −3 the whole cell rearranged. Started from the same rearrangement, the perfect supercell gains nothing that matters in PBEsol, so the rearrangement is the defect's own, and reaches too far for this cell.", "The study goes on without counting those runs of the defect, so none of the numbers below is settled. That leaves no calculated state at a charge of −3, though one there may be stable. It may lie far lower, so any formation energy below may be far too high, and any charge beyond those that were calculated is a guess. As the Fermi level rises through the gap, the defect's charge goes from +1 to −1. (+1/−1) lies 0.91 eV above the valence-band top and 0.29 eV below the conduction-band bottom. It takes more than one electron at once (negative U), and there the charge 0 lies 0.27 eV higher by a hydrogen-like estimate.", "At a charge of −1, its 4 nearest S (at first 2.23 Å away) move about 0.3 Å inwards, and 4 atoms have between them formed 2 S–S bonds of 2.31 to 2.40 Å. At a charge of +1, one S atom nearby moves 2.2 Å, into the empty site, and then has 3 S at 2.13 Å.", "Formation energy, not settled: 1.67 eV with the Fermi level in mid-gap (1.07 eV at the valence-band top and 1.70 eV at the conduction-band bottom), under the conditions of growth that favour the defect most, with a chemical potential, counted from the element at 0 K, of −0.51 eV for As, in equilibrium with solid AgS₂ (structure by analogy), solid Ag₇AsS₆ from the Materials Project and solid Ag₃AsS₄ from the Materials Project. These energies put the crystal 21 meV per atom above its competing phases of other formulas, which is within the functional's error, so it is taken as level with them, which narrows the chemical potentials' range or fixes them.", "These further numbers aren't settled. A state at a charge of −3 isn't counted, since the whole cell rearranged. If it is counted, then by r²SCAN's own states, at +1, 0, −1, −2, −3, −4 and −5, the uncounted state at a charge of −3 misses being stable by 0.13 eV.", "At a charge of +1 it has in effect become S on As's site beside a vacancy of S. No barrier to that change was calculated, so a plain vacancy may persist, with other levels. Only the nearest neighbours are listed, so longer bonds may be left out."]}, "run_times": {"this_property": ["Our DFT code, r²SCAN single point (8 atoms, 75 k-points): 4 s on 4 vCPUs (AMD EPYC 9R45).", "Our DFT code, HSE06 single point with band energies (8 atoms, 5×5×5 k-mesh, bands at 1 k-point): 59 s on 16 vCPUs (AMD EPYC).", "Our DFT code, r²SCAN single point with band energies (8 atoms, 147 k-points, bands at 4 k-points): 10 s on 4 vCPUs (AMD EPYC).", "Our DFT code, r²SCAN DFPT permittivity and Born charges with their ground state (8 atoms, 75 k-points): 13 min on 4 vCPUs (Intel Xeon Platinum 8488C).", "Our DFT code, r²SCAN DFPT Γ-point phonons with their ground state (8 atoms, 75 k-points): 22 min on 4 vCPUs (Intel Xeon 6975P-C).", "pydefect, finite-size charge corrections, 45 runs: 1 to 3 s each on 4 vCPUs, summing to 90 s.", "Its runs, timed or not, include those on the perfect crystal, and any on an element, but not those behind its hull of competing phases."]}}